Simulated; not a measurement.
{"subject": "Diffusion of one F adatom on bare rutile TiO₂(110)", "series": ["Adatoms on bare rutile TiO₂(110), in which the adatom changes", "F adatoms on bare faces of compounds and semiconductors, in which the substrate changes"], "substrate": "The cell has Ti₃₆H₁₂O₇₈ and one adatom, in 10.97 × 10.97 Å at 72°, and is 25.6 Å high. The slab was cut from the bulk crystal, with 3 trilayers, of which the lowest is held. Its back has split water, which stands in for the crystal below. Its lattice constants are r²SCAN+rVV10's. Binding on this face swings with the number of layers. On the bare slab, split water is bound about 0.1 eV (8%) more strongly than the mean for six and seven layers, and NH₃ within 2% of it. The slab's highest filled level lies in its lower half, about 0.3 eV inside the upper half's gap. The clean slab was relaxed in each semilocal method, also from one random shake, which found nothing lower by over 0.02 eV.", "method": {"r²SCAN+rVV10": "Plane-wave PAW in the DFT code, with a cutoff of 570 eV (the middle of a smooth one), 2 × 2 k-points centred on Γ, Gaussian smearing of 0.01 eV extrapolated to zero, and a dipole correction. Spin is collinear, with a free moment. Each site and saddle is converged to 0.03 eV/Å on DFT's own forces, and each saddle's DFT curvature along its path is negative or nearly zero, unless a doubt says otherwise. Forces had an SCF tolerance of 1e-6 eV an atom, which is looser than the default. Each energy had the default, and the program's search for lower electronic states.", "rev-vdW-DF2": "Converged in the same way in the same cell, with a cutoff of 510 eV. Its points began at r²SCAN+rVV10's, and it had no search of its own for other sites or paths.", "PBEsol": "Converged in the same way in the same cell, with a cutoff of 510 eV. Its points began at r²SCAN+rVV10's, and it had no search of its own for other sites or paths.", "HSE06+D3(BJ)": "Single points on r²SCAN+rVV10's structures, at 510 eV, with the search for lower electronic states. D3 has its published weights, under which its coefficients can jump along a path, so the barriers are HSE06's without it. Only each route's highest saddle was repeated.", "search": "The learned potential PET-MAD-S v1.6.0, corrected to this case's 57 r²SCAN+rVV10 points, proposed the structures. From 16 unlike places it found 4 sites and traced 5 paths between sites. Exchange with the surface's atoms isn't covered. Every energy here is DFT's, but which sites a saddle joins, and the stability of each point in other directions, rest on that corrected potential. One more round let routes stop at minima beneath the surface that lie above the lowest site, and gave no clearly lower route on the corrected potential.", "left_out": "The energies have no zero-point or thermal part, and no spin–orbit coupling. The cell is neutral, and the surface has no defects but those named."}, "known_errors": ["Against 87 measured barriers on flat faces, mostly of metals, r²SCAN+rVV10's median error is 26% (0.08 eV), more often too high than too low, which misses our mark of 20%. Between cases that share an adatom or a substrate and differ by over 0.1 eV, it has the right order in 169 of 186 pairs, with a mean error of 47% of the mean difference. The measurements have errors too, and those of different laboratories sometimes differ severalfold. Only 9 of them aren't on metals (Ge(001), Si(001), TiO2(110), graphene), and there the median error is 31% (0.09 eV), or 26% in PBEsol.", "Against 26 measured adsorption energies of metal atoms, nearly all on metals, r²SCAN+rVV10's median error is 26% (0.53 eV; always guessing the measured median gives 15%), and it binds too strongly in 21. That misses our mark of 10%.", "A harder search from other starts, begun on another potential, was made for 19 random cases of this sort (4 slower ones, on the less symmetric faces above all, had not ended, and may do worse). It changed 1 of 18 barriers by over 0.03 eV (+0.12 eV), and 3 more had a value in only one of the searches. Rearranged structures are only met by chance, and it met one over 0.1 eV below the usual search's lowest in 4 of those cases. In one its lowest site was 0.1 eV (3%) lower.", "Thicker or wider slabs of this sort weren't tried with an adatom."], "meanings": "An adsorption energy is from the clean slab and the free atom, and is negative where the atom binds. A barrier for hopping is the highest saddle on the lowest route that was found from the adatom's lowest site to a copy of it, less that site's energy. A structure counts as rearranged, and not as a site, if an atom of the slab has left its place, or if the adatom lies over 2 Å below where it would touch the slab from above (by covalent radii).", "doubts": ["Some of these results are doubtful; see the notes after them."], "energies_eV": {"barrier for hopping, in the easiest direction": {"r²SCAN+rVV10": 1.287, "rev-vdW-DF2": 1.258, "PBEsol": 1.275, "HSE06": 1.482}, "barrier for hopping, in any other direction": {"r²SCAN+rVV10": 3.072, "rev-vdW-DF2": 3.056, "PBEsol": 2.858, "HSE06": 2.629}, "adsorption energy": {"r²SCAN+rVV10": -2.516, "rev-vdW-DF2": -2.918, "PBEsol": -2.962, "HSE06+D3(BJ)": -1.564}}, "agreement_between_methods": ["The barrier for hopping spans 0.224 eV among these 4 methods, or 17% of their mean size.", "The adsorption energy spans 1.398 eV among these 4 methods, or 56% of their mean size.", "They agree on the sign of each energy that more than one of them gives."], "rates_per_second": {"about": "At 25, 100, 250 and 400 °C, for crossing one copy of that saddle from the site that its barrier counts from, by transition-state theory with no tunnelling or recrossing. Every method takes r²SCAN+rVV10's prefactors, which treat the adatom alone, on a held slab, as a quantum harmonic oscillator. The prefactors haven't been checked against measurements, and an error of 0.1 eV in a barrier changes a rate 49-fold at 25 °C and 5.6-fold at 400 °C.", "hopping, in the easiest direction": {"prefactor": "5.9e12, 5.5e12, 5.2e12, 5.1e12 (from vibrations of 4.6, 5.3 and 18.8 THz at the site, and 7.6 and 12.4 THz across the saddle)", "r²SCAN+rVV10": "1.0e-9, 2.3e-5, 2.1e0, 1.2e3", "rev-vdW-DF2": "3.2e-9, 5.6e-5, 4.0e0, 1.9e3", "PBEsol": "1.7e-9, 3.3e-5, 2.7e0, 1.4e3", "HSE06": "5.2e-13, 5.3e-8, 2.8e-2, 4.1e1", "fastest_over_slowest": "6.1e3, 1.1e3, 1.4e2, 48"}, "hopping, in any other direction": {"prefactor": "5.6e12, 5.7e12, 5.7e12, 5.7e12 (from vibrations of 4.6, 5.3 and 18.8 THz at the site, and 4.0 and 20.1 THz across the saddle)", "r²SCAN+rVV10": "6.7e-40, 1.8e-29, 1.4e-17, 5.7e-11", "rev-vdW-DF2": "1.2e-39, 3.0e-29, 2.1e-17, 7.5e-11", "PBEsol": "2.8e-36, 1.4e-26, 1.7e-15, 2.3e-9", "HSE06": "2.0e-32, 1.8e-23, 2.7e-13, 1.2e-7", "fastest_over_slowest": "3.1e7, 9.6e5, 1.9e4, 2.1e3"}}, "routes_in_r²SCAN+rVV10": {"barrier for hopping, in the easiest direction": "The route runs along the [001] rows. On the corrected potential the route has 1 move, of 2.9 Å, and advances by (-2.4, -1.7) Å.", "barrier for hopping, in any other direction": "The route runs across the [001] rows. On the corrected potential the route has 4 moves, of 1.7, 0.7, 1.9 and 2.3 Å, and advances by (-3.8, 5.2) Å."}, "sites_and_saddles_in_r²SCAN+rVV10": {"lowest site": {"nearest_neighbours_A": "1 Ti at 1.75", "height_over_the_clean_slab's_outermost_atom_A": 0.79, "most_displaced_atom_of_the_slab": "Ti, by 0.47 Å", "adatom's_Bader_charge_e": -0.59, "adatom's_Hirshfeld_moment_muB": 0.0, "cell's_moment_muB": 0.5, "atoms_around_the_adatom_A": "F 0.00 0.00 0.00; Ti 0.00 0.01 -1.75; O -0.49 -1.88 -1.96; O 1.95 -0.10 -1.96; O -1.95 0.11 -1.96; O 0.49 1.89 -1.96; O 1.90 -2.59 -0.78; O -1.90 2.60 -0.79; Ti -2.38 -1.73 -2.25; Ti 2.37 1.74 -2.25; Ti 0.72 -3.48 -1.84; Ti 3.10 -1.74 -1.84; Ti -3.11 1.75 -1.84; Ti -0.73 3.50 -1.84; O 0.00 0.01 -4.03"}, "saddle of the hop in the easiest direction": {"energy_over_the_lowest_site_eV": 1.287, "nearest_neighbours_A": "1 Ti at 2.11, 1 Ti at 2.12", "height_over_the_clean_slab's_outermost_atom_A": 0.3, "most_displaced_atom_of_the_slab": "O, by 0.49 Å", "adatom's_Bader_charge_e": -0.71, "adatom's_Hirshfeld_moment_muB": 0.01, "cell's_moment_muB": 0.5, "adatom's_rough_share_of_the_motion_along_the_path": 0.72, "atoms_around_the_adatom_A": "F 0.00 0.00 0.00; Ti -1.13 -0.83 -1.58; Ti 1.13 0.83 -1.59; O 0.79 -1.08 -1.89; O -0.79 1.08 -1.89; O 1.64 2.71 -1.42; O -3.08 -0.74 -1.42; O 3.08 0.75 -1.43; O -1.64 -2.71 -1.43; O 3.05 -1.71 -0.34; O 0.71 -3.43 -0.34; O -0.72 3.44 -0.34; O -3.06 1.72 -0.34; Ti 1.91 -2.61 -1.43; Ti -1.92 2.62 -1.43; O 1.23 0.91 -3.52; O -1.24 -0.90 -3.52"}, "saddle of the hop in another direction": {"energy_over_the_lowest_site_eV": 3.072, "nearest_neighbours_A": "1 O at 1.41", "height_over_the_clean_slab's_outermost_atom_A": 1.37, "most_displaced_atom_of_the_slab": "Ti, by 0.24 Å", "adatom's_Bader_charge_e": -0.16, "adatom's_Hirshfeld_moment_muB": 0.0, "adatom's_rough_share_of_the_motion_along_the_path": 0.94, "atoms_around_the_adatom_A": "F 0.00 0.00 0.00; O 0.02 -0.02 -1.41; Ti -1.32 -1.00 -2.59; Ti 1.35 0.96 -2.59; O -2.37 -1.77 -1.39; O 2.40 1.73 -1.39; O -2.37 0.72 -2.50; O 0.03 2.48 -2.50; O 0.00 -2.52 -2.49; O 2.41 -0.77 -2.49; O 0.02 -0.03 -3.87"}}, "clean_surface": {"band_edges_on_a_Γ_centred_2x2_mesh_from_the_vacuum_eV": {"r²SCAN+rVV10": [-7.53, -5.3], "HSE06+D3(BJ)": [-8.27, -4.88]}, "the_same_at_the_k_points_of_the_adatom's_runs,_which_can_miss_the_edges": {"r²SCAN+rVV10": [-7.53, -5.3], "HSE06+D3(BJ)": [-8.27, -4.88]}}, "free_atom": {"moment_muB": {"r²SCAN+rVV10": 1.0, "rev-vdW-DF2": 1.0, "PBEsol": 1.0, "HSE06+D3(BJ)": 1.0}}, "notes_on_the_results": {"doubts": ["In r²SCAN+rVV10, rev-vdW-DF2 and HSE06 a saddle lies above the free atom, so the atom may leave the surface before it makes that hop.", "The search in r²SCAN+rVV10 ended with a site or path that DFT hadn't converged and that might change a barrier.", "In r²SCAN+rVV10 the lowest site, saddle of the hop in the easiest direction and saddle of the hop in another direction have partly filled or nearly touching levels, so the energy and moment there may depend on the cell and the k-mesh, and no polaron was sought.", "For the lowest site and saddle of the hop in another direction, the program warned in HSE06+D3(BJ) of excitonic instability.", "For the lowest site and saddle of the hop in the easiest direction, the program warned in HSE06+D3(BJ) that the state's uneven filling of the k-points may be an artefact of exact exchange.", "In HSE06+D3(BJ) the lowest site, saddle of the hop in the easiest direction and saddle of the hop in another direction have partly filled or nearly touching levels, so the energy and moment there may depend on the cell and the k-mesh, and no polaron was sought."]}, "run_times": ["r²SCAN+rVV10 relaxation of a clean slab (126 atoms): 224 s on 16 vCPUs (AMD EPYC).", "search for sites and paths on the learned potential PET-MAD-S v1.6.0 (127 atoms): 338 s on 16 vCPUs (AMD EPYC).", "r²SCAN+rVV10 single points that steer the search in the DFT code, 8 runs (127 atoms): 163 to 481 s each on 16 vCPUs (AMD EPYC, Intel Xeon, Intel Xeon 6975P-C).", "search for sites and paths on the learned potential PET-MAD-S v1.6.0, corrected to the DFT points so far, 9 runs (127 atoms): 706 to 12,658 s each on 16 vCPUs (AMD EPYC, Intel Xeon).", "r²SCAN+rVV10 points that settle a minimum, and its search for lower states, in the DFT code (127 atoms): 1,213 s on 16 vCPUs (Intel Xeon).", "r²SCAN+rVV10 points that settle a saddle, and its search for lower states, in the DFT code, 9 runs (127 atoms): 451 to 1,345 s each on 16 vCPUs (AMD EPYC, Intel Xeon).", "r²SCAN+rVV10 single point of a clean slab, with the search for lower states, in the DFT code (126 atoms): 165 s on 16 vCPUs (AMD EPYC).", "r²SCAN+rVV10 states of a free atom in the DFT code (1 atoms): 36 s on 8 vCPUs (AMD EPYC).", "r²SCAN+rVV10 single point of a clean slab, for its band edges, in the DFT code (126 atoms): 7 s on one H200.", "r²SCAN+rVV10 single points for the adatom's vibrations in the DFT code, 3 runs (127 atoms): 362 to 435 s each on 16 vCPUs (AMD EPYC).", "rev-vdW-DF2 relaxation of a clean slab, 2 runs (126 atoms): 96 to 122 s each on 16 vCPUs (AMD EPYC).", "rev-vdW-DF2 single point of a clean slab, with the search for lower states, in the DFT code (126 atoms): 96 s on 16 vCPUs (AMD EPYC).", "rev-vdW-DF2 states of a free atom in the DFT code (1 atoms): 24 s on 8 vCPUs (AMD EPYC).", "rev-vdW-DF2 points that settle a minimum, and its search for lower states, in the DFT code (127 atoms): 1,036 s on 16 vCPUs (Intel Xeon).", "rev-vdW-DF2 points that settle a saddle, and its search for lower states, in the DFT code, 3 runs (127 atoms): 399 to 749 s each on 16 vCPUs (AMD EPYC, Intel Xeon).", "PBEsol relaxation of a clean slab, 2 runs (126 atoms): 41 to 105 s each on 16 vCPUs (AMD EPYC).", "PBEsol single point of a clean slab, with the search for lower states, in the DFT code (126 atoms): 71 s on 16 vCPUs (AMD EPYC).", "PBEsol states of a free atom in the DFT code (1 atoms): 11 s on 8 vCPUs (AMD EPYC).", "PBEsol points that settle a minimum, and its search for lower states, in the DFT code (127 atoms): 522 s on 16 vCPUs (Intel Xeon).", "PBEsol points that settle a saddle, and its search for lower states, in the DFT code, 3 runs (127 atoms): 214 to 512 s each on 16 vCPUs (AMD EPYC).", "HSE06+D3(BJ) single point of a clean slab, with the search for lower states, in the DFT code (126 atoms): 57 s on one H200.", "HSE06+D3(BJ) states of a free atom in the DFT code (1 atoms): 23 s on 8 vCPUs (AMD EPYC).", "HSE06+D3(BJ) single point of a clean slab, for its band edges, in the DFT code (126 atoms): 9 s on one H200.", "HSE06+D3(BJ) single points, with the search for lower states, in the DFT code (127 atoms): 384 s on one H100."]}